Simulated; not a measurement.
{"formula": "RbScP2S7", "space_group": "C2", "property": "Bader charges", "method": {"name": "r²SCAN+rVV10, with Bader's analysis of the density", "program": "our DFT code", "known_error": "In our tests on over 100 crystals, our DFT code's and VASP's mean charges of an element differed by 0.01 e in the median, and by about 0.3 e at most, in perchlorates, where our DFT code's match a calculation with all the electrons."}, "notes": ["Sites are numbered by element in the order of the structure's list, and are given only where an element's atoms differ by 0.05 e or more.", "A Bader charge is not an oxidation state: in a salt it's usually smaller, and in an alloy it also counts how the atoms share the space.", "Our own script averages the atoms' charges, and gives any maximum of the density on a bond between two like atoms of a non-metal or metalloid to those atoms.", "The remaining notes are on the crystal's structure and ground state.", "The gap in r²SCAN+rVV10 is typically 20 to 30% too narrow, by our tests."], "values": {"mean_charges_e": {"Rb": 0.87, "Sc": 1.87, "P": 1.64, "S": -0.86}, "charges_of_unlike_sites_e": {"S1": -0.63, "S2": -0.91, "S3": -0.89, "S4": -0.9}, "mean_basin_volumes_Å3": {"Rb": 28.9, "Sc": 10.2, "P": 10.1, "S": 30.3}}, "structure": {"cell": {"a": 8.711, "b": 9.855, "c": 6.413, "beta": 98.2}, "sites": [["Rb", "2a", 0, 0, 0], ["Sc", "2b", 0, 0.6114, 0.5], ["P", "4c", 0.1961, 0.2593, 0.5892], ["S", "2b", 0, 0.1287, 0.5], ["S", "4c", 0.1337, 0.4229, 0.7455], ["S", "4c", 0.1673, 0.6393, 0.2055], ["S", "4c", 0.2018, 0.7867, 0.6704]], "relaxed_in": "r²SCAN+rVV10", "starting_structure": "a calculated one from the Open Quantum Materials Database"}, "ground_state": {"method": "r²SCAN+rVV10", "program": "our DFT code", "energy_above_hull_meV_per_atom": 0, "magnetic_order": "none"}, "run_times": {"this_property": ["Our DFT code, r²SCAN+rVV10 single point with Bader charges (11 atoms, 150 k-points): 12 s on 16 vCPUs (Intel Xeon)."]}}